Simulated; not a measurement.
{"formula": "SrIr4Si3", "space_group": "P4/mmm", "property": "Bader charges", "method": {"name": "r²SCAN, with Bader's analysis of the density", "program": "our DFT code", "known_error": "In our tests on over 100 crystals, our DFT code's and VASP's mean charges of an element differed by 0.01 e in the median, and by about 0.3 e at most, in perchlorates, where our DFT code's match a calculation with all the electrons."}, "notes": ["Sites are numbered by element in the order of the structure's list, and are given only where an element's atoms differ by 0.05 e or more.", "A Bader charge is not an oxidation state: in a salt it's usually smaller, and in an alloy it also counts how the atoms share the space.", "Our own script averages the atoms' charges, and gives any maximum of the density on a bond between two like atoms of a non-metal or metalloid to those atoms.", "Electrons between the atoms, as in an electride, count as an atom's unless the density has a maximum there.", "The values leave out spin–orbit coupling."], "values": {"mean_charges_e": {"Sr": 1.37, "Ir": -1.26, "Si": 1.22}, "charges_of_unlike_sites_e": {"Si1": 1.47, "Si2": 1.09}, "mean_basin_volumes_Å3": {"Sr": 16.3, "Ir": 21.0, "Si": 10.7}}, "structure": {"cell": {"a": 4.061, "c": 8.043}, "sites": [["Sr", "1a", 0, 0, 0], ["Ir", "4i", 0, 0.5, 0.3227], ["Si", "1b", 0, 0, 0.5], ["Si", "2h", 0.5, 0.5, 0.1752]], "relaxed_in": "r²SCAN", "starting_structure": "a calculated one from the Alexandria database"}, "ground_state": {"method": "r²SCAN", "program": "our DFT code", "energy_above_hull_meV_per_atom": 28, "magnetic_order": "none"}, "run_times": {"this_property": ["Our DFT code, r²SCAN single point with Bader charges (8 atoms, 648 k-points): 48 s on 4 vCPUs (AMD EPYC)."]}}